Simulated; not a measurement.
{"formula": "SnGe", "space_group": "P6_3mc", "property": "Bader charges", "method": {"name": "r²SCAN, with Bader's analysis of the density", "program": "our DFT code", "known_error": "In our tests on over 100 crystals, our DFT code's and VASP's mean charges of an element differed by 0.01 e in the median, and by about 0.3 e at most, in perchlorates, where our DFT code's match a calculation with all the electrons."}, "notes": ["A Bader charge is not an oxidation state: in a salt it's usually smaller, and in an alloy it also counts how the atoms share the space.", "Our own script averages the atoms' charges, and gives any maximum of the density on a bond between two like atoms of a non-metal or metalloid to those atoms.", "Electrons between the atoms, as in an electride, count as an atom's unless the density has a maximum there.", "The values leave out spin–orbit coupling.", "The remaining notes are on the crystal's structure and ground state.", "r²SCAN puts grey tin, the reference for Sn, about 0.1 eV per atom too far below white tin, the metal (against the real difference in Mehl et al., arXiv:2010.07168). So a metal's formation energy can be about 0.1 eV too high for each Sn atom, as our fit to measured intermetallics also finds, with a wide scatter. That changes its energy above the hull only where elemental Sn is a competing phase."], "caution": "The crystal's structure or ground state is in some doubt; see the notes after the results.", "structure": {"cell": {"a": 4.318, "c": 7.121}, "sites": [["Sn", "2b", "1/3", "2/3", 0], ["Ge", "2b", "1/3", "2/3", 0.3742]], "relaxed_in": "r²SCAN", "starting_structure": "a calculated one from the Alexandria database"}, "values": {"mean_charges_e": {"Sn": 0.38, "Ge": -0.38}, "mean_basin_volumes_Å3": {"Sn": 29.3, "Ge": 28.2}}, "ground_state": {"method": "r²SCAN", "program": "our DFT code", "energy_above_hull_meV_per_atom": 46, "magnetic_order": "none"}, "notes_on_the_results": {"notes": ["The remaining notes are on the crystal's structure and ground state.", "Another structure of this formula, one built by analogy with a form of GeSi, in space group F-43m, lies 16 meV per atom below the crystal.", "The ground state's bands, in r²SCAN, touch or overlap only slightly, and that functional can close a real gap."]}, "run_times": {"this_property": ["Our DFT code, r²SCAN single point with Bader charges (4 atoms, 2,560 k-points): 23 s on 4 vCPUs (AMD EPYC)."]}}